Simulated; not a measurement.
{"formula": "BaBeF4", "space_group": "Pnma", "property": "Bader charges", "method": {"name": "r²SCAN, with Bader's analysis of the density", "program": "our DFT code", "known_error": "In our tests on over 100 crystals, our DFT code's and VASP's mean charges of an element differed by 0.01 e in the median, and by about 0.3 e at most, in perchlorates, where our DFT code's match a calculation with all the electrons."}, "notes": ["A Bader charge is not an oxidation state: in a salt it's usually smaller, and in an alloy it also counts how the atoms share the space.", "Our own script averages the atoms' charges, and gives any maximum of the density on a bond between two like atoms of a non-metal or metalloid to those atoms.", "The remaining notes are on the crystal's structure and ground state.", "The gap of a halide in r²SCAN is typically 25 to 35% too narrow, by our tests."], "values": {"mean_charges_e": {"Ba": 1.77, "Be": 1.78, "F": -0.89}, "mean_basin_volumes_Å3": {"Ba": 22.9, "Be": 1.3, "F": 14.5}}, "structure": {"cell": {"a": 8.874, "b": 5.261, "c": 7.042}, "sites": [["Ba", "4c", 0.1874, 0.25, 0.1544], ["Be", "4c", 0.0539, 0.25, 0.6937], ["F", "4c", 0.1738, 0.25, 0.5361], ["F", "4c", 0.389, 0.25, 0.8715], ["F", "8d", 0.08, 0.0121, 0.8211]], "relaxed_in": "r²SCAN", "starting_structure": "a measured one from the Crystallography Open Database"}, "ground_state": {"method": "r²SCAN", "program": "our DFT code", "energy_above_hull_meV_per_atom": 0, "magnetic_order": "none"}, "run_times": {"this_property": ["Our DFT code, r²SCAN single point with Bader charges (24 atoms, 120 k-points): 24 s on 4 vCPUs (AMD EPYC)."]}}